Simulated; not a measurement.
{"formula": "C14H18", "space_group": "P2_1/c", "property": "relaxed structure and formation energy", "method": {"name": "r²SCAN+rVV10", "program": "dft", "known_error": "On molecular and organic crystals with hydrogen in our tests, none with a Hubbard U, it put 14 formation energies 0.1 eV per atom below their measured enthalpies, and made volumes 5% too small, on average. Its competing phases and elements may have used any of our builds. Put on one zero, their energies agreed within 0.13 meV per atom in nine of ten, but about one magnetic run in fifty ended in another state."}, "notes": ["The hull is built from a list of measured and predicted phases of these elements, in the same method. Most of those were relaxed by a learned potential and then loosely by DFT, which in a few left the potential's cell as it was.", "The formation energy leaves out zero-point energy, which matters with so much hydrogen.", "The cohesive energy is relative to free atoms, and not to free molecules.", "An organic compound can lie far above the hull and still keep, since its bonds change only over high barriers.", "The groups are judged by their atoms' distances, and leave out bonds to metals.", "A label such as C1 counts that element's sites, in the structure's order.", "The formation energy is relative to graphite and H₂ molecules.", "Our list of phases has no other structure of this formula, so none was compared.", "In a crystal of molecules, the gap in r²SCAN+rVV10 was typically 35 to 45% narrower than by G₀W₀ in our tests."], "values": {"formation_energy_eV_per_atom": 0.066, "energy_above_hull_meV_per_atom": 247, "cohesive_energy_eV_per_atom": 4.62, "band_gap_eV": 4.46, "gap_is_direct": false, "least_direct_gap_eV": 4.64, "density_g_per_cm3": 1.21, "volume_Å3_per_atom": 8.02, "magnetic_order": "none", "covalent_groups_of_non_metals_per_formula_unit": {"C14H18": 1}, "dimensions_of_bonding": 0, "is_polar": false, "nearest_neighbours_Å": {"C–H": 1.08, "C–C": 1.35}, "neighbours": {"C1, C4, C6 and C7": "2 H at 1.08 to 1.10 Å (105 to 115° apart) and 2 C at 1.48 to 1.55 Å (C–C–C 60 to 113°)", "C2": "1 H at 1.08 Å and 2 C at 1.35 and 1.52 Å (C–C–C 94°)", "C3": "3 C (1 at 1.35, 1 at 1.48 and 1 at 1.49 Å)", "C5": "4 C (1 at 1.49, 2 at 1.50 and 1 at 1.55 Å)", "H1, H2, H3, H4, H5, H6, H7, H8 and H9": "1 C at 1.08 to 1.10 Å"}, "lowest_mixture_of_other_formulas": [{"formula": "CH4", "space_group": "I-43m", "share_of_atoms": 0.703, "formation_energy_eV_per_atom": -0.258, "structure_is_from": "the Materials Project"}, {"formula": "C", "share_of_atoms": 0.297}], "energy_above_that_mixture_meV_per_atom": 247}, "measured": ["Measured at an unlisted temperature: a = 9.285 Å, b = 5.373 Å, c = 11.981 Å and β = 112.09° (Yufit et al., Acta Crystallographica C, 1993; COD 2001127). The relaxed volume is 7.3% smaller. In the measured cell, the relaxed fractional coordinates put every atom but H within 0.13 Å of its measured place, and every H within 0.30 Å. A measured place of H is often rough, above all where it was found with X-rays, which hardly see H and put it too near the atom that it is bonded to.", "Measured: volume 8.65 Å³/atom (diffraction)."], "structure": {"cell": {"a": 9.001, "b": 5.25, "c": 11.755, "beta": 112.45}, "sites": [["C", "4e", 0.0536, 0.1067, 0.4935], ["C", "4e", 0.1366, 0.2463, 0.7233], ["C", "4e", 0.1458, 0.235, 0.6116], ["C", "4e", 0.2713, 0.0597, 0.274], ["C", "4e", 0.2829, 0.0828, 0.1466], ["C", "4e", 0.3147, 0.6177, 0.5678], ["C", "4e", 0.4316, 0.0978, 0.1179], ["H", "4e", 0.0207, 0.7494, 0.0719], ["H", "4e", 0.0602, 0.1534, 0.7632], ["H", "4e", 0.1359, 0.0332, 0.4527], ["H", "4e", 0.2347, 0.6294, 0.7931], ["H", "4e", 0.2395, 0.6146, 0.4704], ["H", "4e", 0.3495, 0.6942, 0.107], ["H", "4e", 0.3781, 0.1203, 0.3522], ["H", "4e", 0.4373, 0.2579, 0.5537], ["H", "4e", 0.4543, 0.5543, 0.3086]], "relaxed_in": "r²SCAN+rVV10", "before_relaxation": {"source": "a measured one from the Crystallography Open Database", "space_group": "P2_1/c", "cell": {"a": 9.285, "b": 5.373, "c": 11.981, "beta": 112.09}, "sites": [["C", "4e", 0.0531, 0.1018, 0.4932], ["C", "4e", 0.1351, 0.2441, 0.7183], ["C", "4e", 0.1435, 0.2295, 0.6088], ["C", "4e", 0.2683, 0.0701, 0.2681], ["C", "4e", 0.2782, 0.0943, 0.1421], ["C", "4e", 0.3126, 0.6007, 0.5662], ["C", "4e", 0.4225, 0.1152, 0.1132], ["H", "4e", 0.005, 0.721, 0.062], ["H", "4e", 0.066, 0.15, 0.754], ["H", "4e", 0.126, 0.026, 0.458], ["H", "4e", 0.236, 0.598, 0.784], ["H", "4e", 0.248, 0.601, 0.481], ["H", "4e", 0.343, 0.733, 0.1], ["H", "4e", 0.362, 0.134, 0.338], ["H", "4e", 0.423, 0.247, 0.556], ["H", "4e", 0.48, 0.585, 0.326]]}}, "notes_on_the_results": {"notes": ["DFT reaches this structure both by itself and after a learned potential has taken the relaxation's first steps. No distortion of lower symmetry was looked for, except any that an order of spins or orbitals brings, so the crystal may be unstable against one.", "Its volume ends 7% smaller than in the measured structure from which it began. The calculation leaves out thermal and zero-point expansion.", "The strongest bonds, judged by their lengths, form separate C₁₄H₁₈ groups, and the shortest contact between those is H–H at 2.31 Å. Between atoms other than H it is C–C at 3.36 Å.", "No moments survive from a start with parallel spins.", "The band gap is indirect, from a point near k = (0.47, 0.32, 0.04) to Γ. The least direct gap lies at Γ. Here k is in the reciprocal axes of the conventional cell."]}, "run_times": {"relaxation_and_ground_state": ["The learned potential PET-MAD, first guess at the structure, which DFT may not use (64 atoms): 41 s on 4 vCPUs (AMD EPYC).", "r²SCAN+rVV10 single point, 2 runs (64 atoms, 18 k-points, spin-polarised): 10 s each on 16 vCPUs (AMD EPYC).", "r²SCAN+rVV10 relaxation, 3 runs (64 atoms): from 15 s (96 k-points, 2 steps) to 19 s (12 k-points, 12 steps) on 16 vCPUs (AMD EPYC), summing to 53 s.", "r²SCAN+rVV10 single point with band energies, 3 runs (64 atoms, 24 k-points): from 8 s (bands at 15 k-points) to 14 s (bands at 56 k-points) on 16 vCPUs (AMD EPYC), summing to 32 s.", "Together these used 31 vCPU-minutes."]}}